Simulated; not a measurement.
{"formula": "C9H9CuNO2S", "space_group": "P-1", "property": "magnetic ground state among collinear orders", "method": {"name": "r²SCAN+rVV10", "program": "dft", "known_error": "On insulators without a U in our tests, it told rightly whether a magnet has a net moment or is an antiferromagnet in 124 of 135, missed measured ordered moments by 0.4 μB on average, and gave an order to 9 of 22 that really have none. Its competing phases and elements may have used any of our builds. Put on one zero, their energies agreed within 0.13 meV per atom in nine of ten, but about one magnetic run in fifty ended in another state."}, "notes": ["The moments are spins alone, and a site's is that within a sphere whose radius is about 0.4 of its atom's shortest bond.", "Without a U, the gap in r²SCAN+rVV10 of a compound with moments on an open d shell can be several times too narrow."], "caution": "Some of these results are doubtful; see the notes after them.", "structure": {"cell": {"a": 5.661, "b": 8.197, "c": 10.505, "alpha": 85.17, "beta": 75.03, "gamma": 70.07}, "sites": [["N", "2i", 0.0661, 0.0164, 0.2639], ["H", "2i", 0.0066, 0.317, 0.1956], ["H", "2i", 0.1094, 0.3811, 0.3243], ["H", "2i", 0.1387, 0.0147, 0.5529], ["H", "2i", 0.2762, 0.4066, 0.914], ["H", "2i", 0.3388, 0.6622, 0.497], ["H", "2i", 0.3983, 0.1598, 0.4798], ["H", "2i", 0.3974, 0.5449, 0.2749], ["H", "2i", 0.4294, 0.3589, 0.1118], ["H", "2i", 0.4368, 0.7936, 0.7735], ["Cu", "2i", 0.261, 0.9566, 0.0848], ["C", "2i", 0.0811, 0.057, 0.655], ["C", "2i", 0.1483, 0.2531, 0.808], ["C", "2i", 0.1512, 0.2781, 0.2537], ["C", "2i", 0.1914, 0.179, 0.6832], ["C", "2i", 0.3035, 0.3514, 0.8188], ["C", "2i", 0.3732, 0.2154, 0.5745], ["C", "2i", 0.4213, 0.2387, 0.1656], ["C", "2i", 0.4848, 0.381, 0.7115], ["C", "2i", 0.4805, 0.6856, 0.4127], ["O", "2i", 0.1222, 0.1325, 0.3339], ["O", "2i", 0.4747, 0.1034, 0.0793], ["S", "2i", 0.0836, 0.7645, 0.0527]], "relaxed_in": "r²SCAN+rVV10", "starting_structure": "a measured one from the Crystallography Open Database"}, "values": {"magnetic_order": "antiferromagnetic", "kind_of_order_is_decided_in_this_method": true, "net_moment_μB_per_formula_unit": 0.0, "site_moments_μB": {"N": [0.04, -0.04], "Cu": [0.48, -0.48], "S": [0.05, -0.05]}, "list_of_orders": [{"order": "the ground state's order (spins opposed in all of the Cu–Cu pairs at 3.04 Å, none at 3.63 Å, none at 7.31 Å and all at 8.50 Å)", "energy_meV_per_magnetic_atom": -88}, {"order": "spins opposed in all of the Cu–Cu pairs at 3.04 Å, none at 3.63 Å, all at 7.31 Å and all at 8.50 Å", "energy_meV_per_magnetic_atom": -88}, {"order": "spins opposed in all of the Cu–Cu pairs at 3.04 Å, none at 3.63 Å, none at 7.31 Å and none at 8.50 Å", "energy_meV_per_magnetic_atom": -88}, {"order": "spins opposed in all of the Cu–Cu pairs at 3.04 Å, none at 3.63 Å, all at 7.31 Å and none at 8.50 Å", "energy_meV_per_magnetic_atom": -88}, {"order": "parallel spins (0.6 μB on Cu)", "energy_meV_per_magnetic_atom": 0}]}, "ground_state": {"method": "r²SCAN+rVV10", "program": "dft", "energy_above_hull_meV_per_atom": 309}, "notes_on_the_results": {"notes": ["By their coarse meshes of k-points, the list's energies can be several meV off.", "Some of its opposed spins lie within one molecule or ion, so they may only be paired there, with no long-range order.", "Spins are opposed in all of the Cu–Cu pairs at 3.10 Å and in none at 3.67 Å. The spins form (111) layers 2.0 to 3.1 Å apart, two up and two down.", "This is the lowest state found from 17 collinear starts. The list's distances and energies, per Cu, are from rougher runs with fewer k-points, on the structure relaxed from parallel spins. With the two compared states relaxed and with the full k-points, this state lies 112 meV per Cu below parallel spins. The list leaves out further states, from −88 up."]}}